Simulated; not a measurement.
{"material": "amorphous SiO₂/largely crystalline HfO₂ with an oxide layer of 50% Pr and 50% Zr", "family": "dipole layers between amorphous silica and largely crystalline hafnia", "design": {"dopant": "Zr", "codopant": "Pr", "share": 50}, "added_cations_1e14_per_cm2": {"Pr": 3.63, "Zr": 3.63}, "method": "Learned potentials made this structure. NEP89 quenched the two films, and PET-MAD relaxed them, and then, with every mass set to 25 u, melted the middle of the stack at 5000 K, held it at 3200 K for 4.5 ps, cooled it to 1400 K in 9 ps and then to 100 K, and relaxed it. r²SCAN in our DFT code at 500 eV (PAW, Γ point, dipole correction) then relaxed it for up to 12 steps, towards 0.12 eV/Å. Atoms tagged 0 stayed where the potentials put them, and those tagged 2 moved as one body. The undoped stacks' and crystalline oxides' values were calculated beforehand in our DFT code, with the same PAW files. A threshold shift is the vacuum step of a blank, which is the same stack with a layer of HfO₂, less this stack's. The learned potential is poor for open 4f shells, so it melted La in place of Pr, and only the DFT relaxation tells the two apart. There Pr is trivalent, with its 4f electrons held in the core, so their levels are left out of the gap.", "check_against_measurements": "This method missed its check: for six elements, differences between mean shifts were 0.32 V off, where 0.25 was allowed and predicting no change gives 0.44. That supports a large change's direction, and not its size. The other quantities are unchecked. No measured shift was compared for Pr. No measured shift was compared for Zr.", "limits": "There is no silicon channel, gate metal or fixed charge, and the layer was put at the interface by hand. The potentials have no explicit long-range electrostatics. PET-MAD's energies favour large dipoles more than r²SCAN's do, so it probably exaggerates differences between layers. The slab's free faces can set its gap. The melt's height is fixed by an assumed volume for each oxide, which the added thickness mostly repeats.", "note": "This is one small glass. Its step scatters from glass to glass by 0.6 to 1.2 V, depending on the layer, so only the mean of many is a prediction. A state's shares are as our DFT code divides it among the atoms, and another division would give other shares.", "caution": "Some of these results are doubtful; see the notes after them.", "zero_of_the_shifts": "The blank only adds HfO₂ to HfO₂, which should shift nothing, yet its vacuum step lies 0.26 ± 0.05 V from that of the stack with no layer, for an unknown cause. So the zero of these shifts is unsure by about that much, and those from the blank were mostly more negative than the measured ones.", "threshold_shift_of_all_cells_V": {"mean": -0.477, "standard_error": 0.066, "cells": 127, "mean_from_the_stack_with_no_layer": -0.214}, "r2SCAN": {"vacuum_step_hafnia_less_silica_eV": -0.757, "slab_gap_eV": 4.162, "highest_filled_state_shares": {"O": 0.95, "Si": 0.0, "Hf": 0.04, "Pr": 0.01, "Zr": 0.0}, "lowest_empty_state_shares": {"O": 0.4, "Si": 0.0, "Hf": 0.25, "Pr": 0.01, "Zr": 0.35}, "threshold_shift_V": -0.538, "largest_force_left_eV_per_angstrom": 0.336, "dopants": {"Pr": {"effective_coordination_number": 4.92, "oxygen_bond_angstrom": 2.405, "share_of_its_oxygens_on_Si": 0.44, "share_of_its_oxygens_on_Hf": 0.56}, "Zr": {"effective_coordination_number": 5.67, "oxygen_bond_angstrom": 2.091, "share_of_its_oxygens_on_Si": 0.29, "share_of_its_oxygens_on_Hf": 0.71}}, "Si_O_Si_bridges": 42, "oxygens_on_one_Si": 12, "O_O_bonds": 0}, "structure_from_the_learned_potentials": {"cell_angstrom": [10.5, 10.5, 29.0], "elements": "O O Si O O O O Si O O O Si O O O Si O Si Si O O O O O O O Si O Si Si O O O Si O O Si O Si O Si O O O O Si O O Si O Si O O O O Si O O Si O O Si Si O O Si Si O Si Si O O O O Hf O O O O O O O O O Hf Hf O Hf Hf O O Hf O Hf O O O Hf O Hf Hf O O O O O O Hf Hf O O O Hf Hf O O Hf O Hf O O Hf O O O Hf O O O O Hf Hf O Hf O O O Hf O O O O Hf Hf O O O O Pr O O Pr O O O Pr O O Zr O O Zr Zr Zr O Pr", "tags": "1000100110000110010010110010011010101111100110011111001110000100111100112212111222122212111221121121212122212211121212112222122111122211211121211111111111111111111111", "positions_angstrom": [[4.131, 8.797, 10.184], [10.329, 9.98, 5.297], [3.38, 1.358, 6.0], [6.757, 5.049, 8.194], [0.917, 9.306, 9.703], [6.169, 8.656, 5.497], [4.841, 9.188, 7.679], [3.995, 7.203, 10.537], [3.566, 5.454, 15.974], [3.032, 5.545, 5.072], [8.821, 7.913, 5.373], [7.364, 7.682, 6.04], [7.902, 3.769, 6.225], [7.805, 7.23, 10.152], [2.873, 2.38, 10.191], [0.332, 0.782, 6.115], [10.494, 8.426, 7.405], [4.005, 2.147, 9.047], [10.331, 9.633, 8.494], [9.469, 2.91, 8.221], [9.031, 4.812, 10.224], [4.723, 3.605, 8.821], [4.613, 6.225, 9.366], [6.505, 9.365, 9.664], [10.488, 4.592, 6.517], [1.016, 7.548, 5.106], [10.025, 3.698, 9.547], [3.54, 8.05, 5.734], [9.413, 3.357, 6.66], [10.07, 7.619, 13.237], [9.732, 3.36, 13.311], [0.295, 0.471, 7.719], [10.241, 2.601, 10.714], [10.304, 8.426, 5.775], [9.047, 6.669, 12.305], [1.853, 0.997, 5.68], [1.027, 7.97, 10.635], [4.752, 6.763, 11.91], [2.942, 2.513, 11.834], [6.638, 5.617, 13.722], [10.393, 2.301, 12.321], [9.912, 2.078, 5.793], [6.963, 6.157, 5.737], [6.203, 4.596, 10.738], [0.842, 4.512, 8.987], [3.625, 4.202, 5.838], [1.872, 6.428, 7.237], [2.382, 7.098, 10.605], [7.683, 8.462, 9.097], [4.886, 0.827, 9.516], [5.574, 4.894, 9.295], [8.558, 0.713, 15.092], [3.558, 1.579, 7.607], [3.666, 2.724, 5.148], [3.495, 3.965, 12.305], [5.012, 9.736, 9.206], [3.961, 1.382, 12.338], [4.324, 0.111, 5.533], [2.386, 6.914, 5.754], [5.187, 4.408, 6.205], [7.48, 7.823, 7.64], [8.726, 0.002, 13.619], [4.714, 9.126, 6.078], [2.556, 3.998, 7.061], [10.383, 6.986, 10.049], [9.061, 6.348, 10.696], [4.376, 6.753, 16.373], [1.51, 2.223, 12.561], [6.7, 4.818, 6.582], [1.29, 4.928, 7.473], [9.13, 8.892, 13.753], [8.873, 9.558, 9.125], [6.364, 5.765, 23.864], [1.113, 8.519, 22.103], [6.451, 3.302, 18.494], [1.105, 5.791, 21.912], [9.857, 9.936, 20.293], [5.228, 6.766, 17.788], [6.433, 1.991, 20.139], [4.617, 8.52, 22.092], [4.616, 0.545, 21.907], [6.364, 0.514, 23.859], [3.061, 1.869, 19.6], [2.861, 5.766, 23.858], [9.866, 9.638, 22.401], [8.112, 1.802, 23.496], [8.076, 4.638, 18.31], [8.112, 7.05, 23.494], [9.804, 3.462, 18.47], [6.82, 3.023, 16.389], [8.144, 10.029, 18.237], [4.613, 1.803, 23.49], [4.612, 3.269, 22.101], [4.736, 0.649, 19.721], [2.808, 4.697, 20.214], [9.863, 8.203, 23.928], [2.44, 3.06, 16.39], [8.14, 0.85, 19.865], [6.361, 8.206, 23.915], [4.664, 5.897, 19.71], [4.613, 7.055, 23.485], [7.275, 10.411, 12.88], [6.361, 2.956, 23.925], [6.295, 2.926, 13.244], [1.109, 3.266, 22.1], [9.86, 5.761, 23.864], [8.119, 8.515, 22.103], [7.082, 0.954, 16.618], [9.858, 4.385, 22.394], [9.86, 2.954, 23.921], [6.31, 7.162, 20.018], [8.247, 2.038, 18.15], [8.092, 6.025, 19.806], [2.86, 4.387, 22.394], [3.266, 7.964, 16.574], [2.867, 8.205, 23.915], [1.078, 0.85, 19.83], [9.867, 0.513, 23.873], [5.6, 1.006, 13.318], [9.902, 4.699, 20.172], [2.861, 2.955, 23.921], [2.866, 9.638, 22.39], [8.119, 0.54, 21.916], [4.614, 5.79, 21.908], [4.539, 9.47, 18.505], [1.112, 1.802, 23.492], [2.868, 0.514, 23.857], [0.974, 2.199, 18.275], [4.625, 4.221, 18.4], [5.471, 0.986, 15.265], [2.744, 3.448, 18.357], [6.363, 4.387, 22.395], [8.11, 3.262, 22.101], [1.11, 7.052, 23.492], [6.391, 4.66, 20.226], [2.833, 10.429, 16.502], [8.111, 5.79, 21.912], [1.168, 6.129, 19.773], [6.343, 9.481, 16.556], [6.451, 9.886, 20.211], [1.109, 0.544, 21.912], [2.666, 9.914, 20.176], [6.37, 9.638, 22.39], [2.558, 8.884, 18.271], [0.819, 10.105, 18.184], [5.265, 7.494, 15.231], [4.773, 9.578, 13.693], [0.909, 7.535, 18.138], [8.072, 3.987, 14.788], [9.871, 7.205, 20.15], [2.995, 7.172, 19.524], [6.37, 7.891, 13.241], [10.038, 3.618, 16.383], [0.108, 6.732, 14.434], [1.154, 4.816, 18.201], [1.302, 5.18, 15.739], [5.545, 1.389, 17.979], [9.835, 1.99, 20.094], [9.78, 8.628, 18.714], [0.657, 8.26, 12.198], [9.834, 0.794, 12.731], [6.45, 8.591, 18.498], [4.509, 9.591, 15.678], [5.407, 4.613, 12.525], [8.184, 7.427, 18.238], [1.107, 1.334, 16.127]]}, "structure_after_r2SCAN": {"cell_angstrom": [10.5, 10.5, 29.0], "elements": "O O Si O O O O Si O O O Si O O O Si O Si Si O O O O O O O Si O Si Si O O O Si O O Si O Si O Si O O O O Si O O Si O Si O O O O Si O O Si O O Si Si O O Si Si O Si Si O O O O Hf O O O O O O O O O Hf Hf O Hf Hf O O Hf O Hf O O O Hf O Hf Hf O O O O O O Hf Hf O O O Hf Hf O O Hf O Hf O O Hf O O O Hf O O O O Hf Hf O Hf O O O Hf O O O O Hf Hf O O O O Pr O O Pr O O O Pr O O Zr O O Zr Zr Zr O Pr", "tags": "1000100110000110010010110010011010101111100110011111001110000100111100112212111222122212111221121121212122212211121212112222122111122211211121211111111111111111111111", "positions_angstrom": [[4.021, 8.824, 10.102], [10.329, 9.98, 5.297], [3.38, 1.358, 6.0], [6.757, 5.049, 8.194], [0.924, 9.301, 9.676], [6.169, 8.656, 5.497], [4.841, 9.188, 7.679], [3.971, 7.203, 10.392], [4.394, 5.531, 14.716], [3.032, 5.545, 5.072], [8.821, 7.913, 5.373], [7.364, 7.682, 6.04], [7.902, 3.769, 6.225], [7.831, 7.224, 10.173], [2.87, 2.46, 10.181], [0.332, 0.782, 6.115], [10.494, 8.426, 7.405], [4.0, 2.169, 9.049], [10.331, 9.633, 8.494], [9.469, 2.91, 8.221], [9.058, 4.718, 10.168], [4.723, 3.605, 8.821], [4.652, 6.284, 9.218], [6.456, 9.275, 9.722], [10.488, 4.592, 6.517], [1.016, 7.548, 5.106], [10.105, 3.653, 9.505], [3.54, 8.05, 5.734], [9.413, 3.357, 6.66], [10.195, 7.487, 13.074], [9.655, 3.092, 12.949], [0.295, 0.471, 7.719], [10.512, 2.489, 10.523], [10.304, 8.426, 5.775], [9.251, 6.467, 12.173], [1.853, 0.997, 5.68], [1.062, 7.886, 10.475], [4.716, 6.89, 11.785], [3.017, 2.778, 11.801], [6.903, 5.935, 13.353], [10.585, 2.143, 12.106], [9.912, 2.078, 5.793], [6.963, 6.157, 5.737], [6.045, 4.685, 10.799], [0.878, 4.527, 8.982], [3.625, 4.202, 5.838], [1.872, 6.428, 7.237], [2.373, 6.98, 10.319], [7.681, 8.451, 9.09], [4.904, 0.838, 9.514], [5.561, 4.911, 9.312], [9.157, 0.625, 14.737], [3.558, 1.579, 7.607], [3.666, 2.724, 5.148], [3.308, 4.282, 12.289], [4.978, 9.74, 9.202], [4.212, 1.827, 12.25], [4.324, 0.111, 5.533], [2.386, 6.914, 5.754], [5.187, 4.408, 6.205], [7.48, 7.823, 7.64], [9.083, -0.07, 13.272], [4.714, 9.126, 6.078], [2.556, 3.998, 7.061], [10.357, 6.984, 9.859], [9.114, 6.265, 10.571], [4.869, 6.84, 15.556], [1.655, 2.273, 12.601], [6.7, 4.818, 6.582], [1.29, 4.928, 7.473], [9.215, 8.776, 13.406], [8.852, 9.566, 9.112], [6.805, 5.857, 23.146], [1.555, 8.611, 21.385], [6.87, 3.405, 17.83], [1.546, 5.883, 21.194], [10.296, 10.026, 19.59], [5.678, 6.798, 16.988], [6.87, 2.079, 19.468], [5.058, 8.612, 21.373], [5.057, 0.637, 21.188], [6.805, 0.606, 23.141], [3.494, 1.928, 18.944], [3.302, 5.858, 23.139], [10.307, 9.73, 21.682], [8.553, 1.894, 22.778], [8.528, 4.751, 17.578], [8.554, 7.142, 22.775], [10.252, 3.554, 17.757], [7.262, 3.13, 15.784], [8.557, 10.137, 17.583], [5.055, 1.895, 22.772], [5.053, 3.361, 21.383], [5.151, 0.686, 19.011], [3.24, 4.77, 19.511], [10.304, 8.295, 23.21], [2.968, 3.202, 15.722], [8.578, 0.959, 19.188], [6.802, 8.298, 23.197], [5.09, 6.004, 18.979], [5.054, 7.147, 22.767], [7.666, 10.607, 12.507], [6.802, 3.048, 23.206], [6.513, 3.24, 13.074], [1.55, 3.358, 21.382], [10.302, 5.853, 23.146], [8.56, 8.607, 21.385], [7.555, 1.059, 16.023], [10.3, 4.477, 21.675], [10.301, 3.046, 23.203], [6.722, 7.246, 19.271], [8.696, 2.152, 17.495], [8.522, 6.13, 19.078], [3.301, 4.479, 21.675], [3.54, 7.767, 15.866], [3.308, 8.297, 23.196], [1.508, 0.914, 19.112], [10.308, 0.605, 23.154], [5.995, 1.324, 12.824], [10.375, 4.799, 19.43], [3.302, 3.047, 23.202], [3.308, 9.73, 21.671], [8.56, 0.632, 21.197], [5.056, 5.882, 21.19], [4.945, 9.531, 17.698], [1.553, 1.894, 22.774], [3.309, 0.606, 23.139], [1.429, 2.297, 17.583], [5.044, 4.333, 17.668], [5.903, 1.115, 14.728], [3.192, 3.503, 17.722], [6.804, 4.479, 21.677], [8.551, 3.354, 21.382], [1.551, 7.144, 22.774], [6.839, 4.756, 19.509], [3.158, 10.395, 15.791], [8.552, 5.882, 21.193], [1.604, 6.226, 19.063], [6.81, 9.628, 15.897], [6.851, 9.958, 19.494], [1.55, 0.636, 21.193], [3.101, 9.972, 19.425], [6.811, 9.73, 21.672], [2.953, 8.944, 17.494], [1.203, 10.199, 17.455], [5.674, 7.853, 14.586], [5.11, 9.877, 13.042], [1.325, 7.624, 17.483], [8.462, 4.404, 14.357], [10.278, 7.303, 19.447], [3.446, 7.241, 18.805], [6.612, 8.12, 12.52], [10.563, 3.696, 15.697], [0.169, 6.612, 14.303], [1.682, 4.942, 17.459], [1.925, 5.23, 15.073], [5.958, 1.489, 17.335], [10.291, 2.085, 19.396], [10.195, 8.727, 18.006], [0.836, 8.077, 12.078], [10.284, 0.546, 12.369], [6.883, 8.686, 17.761], [4.932, 9.776, 15.03], [5.371, 4.867, 12.733], [8.604, 7.524, 17.515], [1.484, 1.495, 15.391]]}, "notes_on_the_results": {"known_limit": "Where our DFT code holds a lanthanide's 4f shell in the core, it uses pslibrary's PAW files with an added f projector. That projector was set by agreement with VASP, so a repeat in VASP isn't wholly independent. "}, "run_times": ["melt and quench of 2 cells with the learned potential PET-MAD, 64 runs (166 atoms): 2,256 to 5,454 s each on 4 vCPUs (AMD EPYC, Intel Xeon).", "r²SCAN relaxation in our DFT code, 128 runs (166 atoms): 138 to 1,035 s each on 16 vCPUs (AMD EPYC, Intel Xeon).", "HSE06 single point in our DFT code, 4 runs (166 atoms): 427 to 1,024 s each on 16 vCPUs (AMD EPYC, Intel Xeon)."]}